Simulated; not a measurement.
{"material": "amorphous SiO₂/largely crystalline HfO₂ with an oxide layer of 50% B and 50% Sr", "family": "dipole layers between amorphous silica and largely crystalline hafnia", "design": {"dopant": "B", "codopant": "Sr", "share": 50}, "added_cations_1e14_per_cm2": {"B": 3.63, "Sr": 3.63}, "method": "Learned potentials made this structure. NEP89 quenched the two films, and PET-MAD relaxed them, and then, with every mass set to 25 u, melted the middle of the stack at 5000 K, held it at 3200 K for 4.5 ps, cooled it to 1400 K in 9 ps and then to 100 K, and relaxed it. r²SCAN at 500 eV (PAW, Γ point, dipole correction) then relaxed it for up to 12 steps, towards 0.12 eV/Å. Atoms tagged 0 stayed where the potentials put them, and those tagged 2 moved as one body. The undoped stacks' and crystalline oxides' values were calculated beforehand in the DFT code, with the same PAW files. A threshold shift is the vacuum step of a blank, which is the same stack with a layer of HfO₂, less this stack's.", "check_against_measurements": "This method missed its check: for six elements, differences between mean shifts were 0.32 V off, where 0.25 was allowed and predicting no change gives 0.44. That supports a large change's direction, and not its size. The other quantities are unchecked. No measured shift was compared for B. Measured with Sr alone, in other stacks: the most negative of five caps of unknown dose (Kirsch et al., Applied Physics Letters, 2008), whose shifts were 0.25 to 0.6 V in size (Sivasubramani et al., VLSI Symposium 2007).", "limits": "There is no silicon channel, gate metal or fixed charge, and the layer was put at the interface by hand. The potentials have no explicit long-range electrostatics. PET-MAD's energies favour large dipoles more than r²SCAN's do, so it probably exaggerates differences between layers. The slab's free faces can set its gap. The melt's height is fixed by an assumed volume for each oxide, which the added thickness mostly repeats.", "note": "This is one small glass. Its step scatters from glass to glass by 0.6 to 1.2 V, depending on the layer, so only the mean of many is a prediction. A state's shares are as the DFT code divides it among the atoms, and another division would give other shares.", "zero_of_the_shifts": "The blank only adds HfO₂ to HfO₂, which should shift nothing, yet its vacuum step lies 0.26 ± 0.05 V from that of the stack with no layer, for an unknown cause. So the zero of these shifts is unsure by about that much, and those from the blank were mostly more negative than the measured ones.", "threshold_shift_of_all_cells_V": {"mean": -0.779, "standard_error": 0.09, "cells": 127, "mean_from_the_stack_with_no_layer": -0.516}, "r2SCAN": {"vacuum_step_hafnia_less_silica_eV": -0.292, "slab_gap_eV": 3.841, "highest_filled_state_shares": {"O": 0.93, "Si": 0.0, "Hf": 0.07, "B": 0.0, "Sr": 0.0}, "lowest_empty_state_shares": {"O": 0.65, "Si": 0.1, "Hf": 0.07, "B": 0.03, "Sr": 0.15}, "threshold_shift_V": -1.631, "largest_force_left_eV_per_angstrom": 0.103, "dopants": {"B": {"effective_coordination_number": 2.87, "oxygen_bond_angstrom": 1.376, "share_of_its_oxygens_on_Si": 0.45, "share_of_its_oxygens_on_Hf": 0.18}, "Sr": {"effective_coordination_number": 5.67, "oxygen_bond_angstrom": 2.568, "share_of_its_oxygens_on_Si": 0.75, "share_of_its_oxygens_on_Hf": 0.25}}, "Si_O_Si_bridges": 42, "oxygens_on_one_Si": 13, "O_O_bonds": 0}, "structure_from_the_learned_potentials": {"cell_angstrom": [10.5, 10.5, 29.0], "elements": "O O O O O Si O Si O O O O Si O Si O Si O Si O O O O Si O Si Si Si O Si O O O Si O Si Si O Si Si O O Si O O Si O Si O O O O O O O Si Si O O O O Si O O O O O O Si O O Si O O O O Hf O Hf Hf Hf Hf O O O O O O O Hf O O O O O O Hf O Hf Hf O O O O O O Hf O O O O Hf O Hf O O O Hf O Hf O O O O Hf O O O O O Hf Hf Hf O O Hf Hf O O Hf O Hf Hf Hf O B O O Sr B B O O O Sr O O O B Sr O Sr", "tags": "111010001010100110011111111010010001111111010010001100111010000001000010112111222221212221211121221211112122112121212222221122122212111112112112111111111111111111", "positions_angstrom": [[5.037, 2.435, 10.332], [2.672, 7.732, 10.02], [6.25, 4.463, 11.44], [7.817, 4.798, 8.095], [0.488, 3.588, 12.218], [1.522, 1.25, 6.344], [5.402, 3.393, 7.838], [4.64, 0.647, 6.475], [4.737, 3.323, 14.701], [2.52, 8.545, 5.524], [4.11, 4.72, 9.877], [1.077, 5.396, 6.824], [5.399, 1.03, 9.62], [9.558, 6.74, 8.056], [8.636, 4.002, 6.938], [9.403, 0.892, 9.133], [2.992, 0.11, 10.932], [3.071, 0.876, 6.23], [10.462, 2.067, 8.697], [4.655, 0.031, 10.737], [2.396, 1.542, 11.363], [7.62, 6.442, 10.193], [4.214, 5.674, 17.792], [9.81, 3.755, 10.977], [8.567, 2.605, 10.945], [2.774, 7.809, 11.669], [0.972, 8.77, 16.174], [1.106, 8.886, 6.241], [8.848, 4.805, 12.067], [4.436, 5.568, 5.843], [0.708, 10.421, 5.781], [0.409, 2.82, 10.024], [4.964, 9.688, 5.841], [10.241, 6.297, 6.636], [1.336, 2.779, 5.738], [6.974, 6.493, 14.328], [4.797, 3.867, 11.067], [8.702, 0.015, 11.613], [3.349, 3.652, 13.908], [8.439, 1.089, 10.402], [4.32, 7.709, 12.155], [9.72, 4.962, 9.847], [2.011, 4.146, 6.371], [2.542, 9.494, 11.992], [1.316, 8.785, 7.868], [4.153, 4.334, 8.322], [0.125, 1.034, 12.697], [5.995, 3.208, 6.313], [0.04, 7.7, 5.858], [4.352, 5.691, 7.463], [1.699, 7.023, 12.505], [8.294, 5.656, 14.78], [7.597, 3.036, 6.208], [9.241, 5.176, 5.969], [2.61, 10.264, 9.413], [1.279, 2.153, 12.382], [7.48, 5.489, 11.588], [9.753, 3.099, 7.679], [7.076, 6.634, 12.667], [5.626, 4.54, 5.448], [3.855, 8.33, 7.763], [4.02, 8.399, 6.133], [4.667, 7.1, 5.397], [5.421, 1.825, 5.709], [1.115, 1.322, 7.889], [6.948, 0.636, 9.879], [2.792, 3.655, 7.724], [5.012, 0.698, 8.059], [2.661, 8.774, 8.785], [3.067, 4.83, 5.329], [3.826, 3.925, 12.357], [8.626, 5.834, 9.024], [8.972, 0.361, 16.561], [5.828, 3.274, 19.828], [2.312, 2.098, 23.67], [5.674, 5.768, 19.98], [4.094, 9.39, 19.602], [2.481, 8.265, 19.753], [7.562, 8.496, 23.243], [2.31, 5.909, 22.148], [0.562, 8.497, 23.246], [0.562, 3.245, 23.245], [7.562, 7.022, 21.855], [5.098, 10.062, 15.789], [0.561, 9.747, 21.661], [1.584, 9.887, 15.206], [0.562, 1.774, 21.855], [5.813, 7.35, 23.669], [0.562, 4.497, 21.663], [8.288, 9.145, 15.899], [9.31, 9.79, 23.616], [9.529, 3.21, 19.344], [9.488, 8.211, 19.628], [1.14, 4.998, 17.598], [9.311, 2.098, 23.669], [9.338, 5.58, 20.045], [4.062, 8.495, 23.246], [7.561, 1.773, 21.855], [4.01, 4.393, 19.547], [5.811, 5.909, 22.147], [5.407, 0.553, 20.091], [5.93, 8.372, 19.754], [4.034, 2.844, 18.023], [7.296, 5.574, 17.935], [2.311, 7.349, 23.671], [7.333, 0.368, 18.505], [5.81, 0.66, 22.145], [9.311, 7.348, 23.671], [4.539, 8.48, 17.554], [9.996, 8.173, 15.751], [4.059, 4.495, 21.664], [0.712, 9.143, 19.65], [7.561, 9.746, 21.659], [5.924, 6.93, 18.274], [4.06, 9.745, 21.662], [2.296, 0.329, 19.933], [2.309, 9.79, 23.619], [2.311, 0.66, 22.146], [0.562, 7.023, 21.856], [9.312, 0.661, 22.144], [5.811, 2.1, 23.67], [5.811, 4.541, 23.621], [4.11, 0.238, 17.894], [9.492, 0.304, 19.886], [7.561, 3.245, 23.246], [4.062, 1.773, 21.856], [7.077, 3.589, 14.968], [4.061, 7.022, 21.859], [7.559, 4.496, 21.662], [2.308, 4.54, 23.622], [7.688, 4.347, 19.418], [9.312, 5.91, 22.146], [5.79, 1.762, 18.545], [2.146, 3.137, 19.688], [2.353, 5.591, 20.055], [2.602, 5.689, 16.628], [2.378, 1.653, 18.445], [9.311, 4.539, 23.619], [0.627, 1.768, 17.6], [9.1, 1.499, 18.276], [5.812, 9.791, 23.618], [0.564, 4.584, 19.544], [7.82, 9.239, 19.545], [4.061, 3.245, 23.247], [9.032, 10.212, 13.951], [4.64, 9.748, 16.969], [7.49, 2.786, 17.974], [0.921, 9.332, 17.682], [6.313, 8.626, 11.347], [5.848, 4.136, 14.813], [9.436, 0.21, 12.809], [7.475, 8.35, 17.587], [2.207, 2.446, 13.747], [9.5, 3.641, 15.024], [3.582, 8.841, 14.404], [2.008, 7.45, 15.998], [6.902, 8.0, 14.798], [2.58, 4.802, 14.766], [8.33, 4.23, 14.974], [0.138, 1.435, 15.238], [5.687, 5.527, 14.692], [0.219, 5.668, 13.824]]}, "structure_after_r2SCAN": {"cell_angstrom": [10.5, 10.5, 29.0], "elements": "O O O O O Si O Si O O O O Si O Si O Si O Si O O O O Si O Si Si Si O Si O O O Si O Si Si O Si Si O O Si O O Si O Si O O O O O O O Si Si O O O O Si O O O O O O Si O O Si O O O O Hf O Hf Hf Hf Hf O O O O O O O Hf O O O O O O Hf O Hf Hf O O O O O O Hf O O O O Hf O Hf O O O Hf O Hf O O O O Hf O O O O O Hf Hf Hf O O Hf Hf O O Hf O Hf Hf Hf O B O O Sr B B O O O Sr O O O B Sr O Sr", "tags": "111010001010100110011111111010010001111111010010001100111010000001000010112111222221212221211121221211112122112121212222221122122212111112112112111111111111111111", "positions_angstrom": [[5.006, 2.472, 10.311], [2.686, 7.739, 10.035], [6.226, 4.491, 11.458], [7.817, 4.798, 8.095], [0.477, 3.597, 12.212], [1.522, 1.25, 6.344], [5.402, 3.393, 7.838], [4.64, 0.647, 6.475], [4.756, 3.277, 14.655], [2.52, 8.545, 5.524], [4.091, 4.743, 9.87], [1.077, 5.396, 6.824], [5.372, 1.046, 9.63], [9.558, 6.74, 8.056], [8.636, 4.002, 6.938], [9.394, 0.896, 9.101], [2.997, 0.118, 10.937], [3.071, 0.876, 6.23], [10.462, 2.067, 8.697], [4.654, 0.094, 10.789], [2.353, 1.537, 11.354], [7.629, 6.423, 10.168], [4.133, 5.477, 17.839], [9.798, 3.775, 10.968], [8.551, 2.638, 10.912], [2.916, 7.849, 11.669], [0.814, 8.652, 16.244], [1.106, 8.886, 6.241], [8.834, 4.823, 12.037], [4.436, 5.568, 5.843], [0.708, 10.421, 5.781], [0.395, 2.808, 10.032], [4.964, 9.688, 5.841], [10.241, 6.297, 6.636], [1.336, 2.779, 5.738], [6.99, 6.448, 14.3], [4.779, 3.896, 11.062], [8.694, 0.068, 11.564], [3.346, 3.634, 13.901], [8.418, 1.131, 10.352], [4.45, 7.884, 12.185], [9.75, 4.966, 9.824], [2.011, 4.146, 6.371], [2.518, 9.499, 11.978], [1.316, 8.785, 7.868], [4.153, 4.334, 8.322], [0.089, 1.043, 12.726], [5.995, 3.208, 6.313], [0.04, 7.7, 5.858], [4.352, 5.691, 7.463], [1.947, 7.027, 12.625], [8.3, 5.628, 14.782], [7.597, 3.036, 6.208], [9.241, 5.176, 5.969], [2.635, 10.265, 9.408], [1.252, 2.153, 12.38], [7.462, 5.524, 11.548], [9.753, 3.099, 7.679], [7.104, 6.646, 12.663], [5.626, 4.54, 5.448], [3.855, 8.33, 7.763], [4.02, 8.399, 6.133], [4.667, 7.1, 5.397], [5.421, 1.825, 5.709], [1.115, 1.322, 7.889], [6.931, 0.732, 9.859], [2.792, 3.655, 7.724], [5.012, 0.698, 8.059], [2.661, 8.774, 8.785], [3.067, 4.83, 5.329], [3.8, 3.94, 12.354], [8.626, 5.834, 9.024], [8.941, 0.26, 16.539], [5.775, 3.068, 19.874], [2.257, 1.903, 23.711], [5.61, 5.559, 20.02], [4.024, 9.185, 19.648], [2.403, 8.069, 19.75], [7.507, 8.301, 23.284], [2.255, 5.714, 22.189], [0.507, 8.302, 23.287], [0.507, 3.05, 23.286], [7.507, 6.828, 21.896], [4.952, 9.81, 15.76], [0.506, 9.552, 21.702], [1.414, 9.752, 15.252], [0.507, 1.579, 21.897], [5.758, 7.156, 23.71], [0.507, 4.302, 21.704], [8.16, 9.039, 16.053], [9.255, 9.595, 23.658], [9.481, 2.999, 19.405], [9.385, 8.04, 19.673], [1.086, 4.799, 17.639], [9.256, 1.903, 23.71], [9.289, 5.378, 20.073], [4.007, 8.301, 23.288], [7.506, 1.578, 21.896], [3.945, 4.18, 19.595], [5.756, 5.714, 22.188], [5.397, 0.33, 20.115], [5.852, 8.161, 19.798], [3.984, 2.63, 18.069], [7.222, 5.37, 17.976], [2.256, 7.154, 23.713], [7.29, 0.14, 18.448], [5.756, 0.465, 22.186], [9.256, 7.154, 23.712], [4.469, 8.252, 17.565], [9.844, 8.068, 15.8], [4.004, 4.3, 21.705], [0.627, 8.946, 19.714], [7.506, 9.552, 21.701], [5.841, 6.704, 18.332], [4.005, 9.551, 21.703], [2.245, 0.129, 19.97], [2.254, 9.596, 23.661], [2.256, 0.466, 22.187], [0.507, 6.829, 21.898], [9.257, 0.466, 22.185], [5.756, 1.905, 23.711], [5.756, 4.346, 23.663], [4.049, 0.011, 17.906], [9.403, 0.119, 19.936], [7.506, 3.05, 23.287], [4.007, 1.578, 21.898], [7.104, 3.538, 14.897], [4.006, 6.827, 21.9], [7.504, 4.301, 21.704], [2.254, 4.345, 23.664], [7.639, 4.151, 19.467], [9.257, 5.715, 22.188], [5.747, 1.569, 18.589], [2.097, 2.923, 19.731], [2.299, 5.384, 20.09], [2.512, 5.574, 16.706], [2.324, 1.452, 18.483], [9.256, 4.344, 23.66], [0.585, 1.625, 17.627], [9.066, 1.314, 18.324], [5.757, 9.596, 23.66], [0.509, 4.369, 19.598], [7.722, 9.072, 19.616], [4.007, 3.05, 23.288], [8.898, 10.188, 13.866], [4.541, 9.516, 16.974], [7.451, 2.585, 18.036], [0.775, 9.212, 17.747], [6.522, 9.071, 12.309], [5.871, 4.088, 14.764], [9.396, 0.237, 12.778], [7.39, 8.136, 17.632], [2.2, 2.434, 13.739], [9.533, 3.627, 14.96], [3.326, 8.608, 14.432], [1.829, 7.313, 16.08], [6.906, 7.984, 14.725], [2.594, 4.756, 14.814], [8.354, 4.196, 14.928], [0.089, 1.371, 15.261], [5.708, 5.483, 14.664], [0.246, 5.674, 13.791]]}, "run_times": ["melt and quench of 2 cells with the learned potential PET-MAD, 64 runs (162 atoms): 2,868 to 6,389 s each on 4 vCPUs (AMD EPYC).", "r²SCAN relaxation, 128 runs (162 atoms): 114 to 1,656 s each on 16 vCPUs (AMD EPYC, Intel Xeon).", "HSE06 single point, 4 runs (162 atoms): 556 to 766 s each on 16 vCPUs (AMD EPYC, Intel Xeon)."]}